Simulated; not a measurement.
{"formula": "Ba4AgTa3O12", "space_group": "Im-3m", "property": "orbital make-up of the electronic states", "method": {"name": "r²SCAN, with Löwdin's projections of the states", "program": "our DFT code", "known_error": "In our tests on 61 crystals, our DFT code and VASP agreed within 0.05 eV on a centre and 1 point on a share nine times in ten, but another choice of orbitals often changes a share by 10 to 60% of itself, and typically moves a centre by 0.1 eV, or by 0.3 for an early metal's d and 0.7 for a metal's p."}, "notes": ["Our DFT code projects the states on free atoms' orbitals, made orthogonal by Löwdin's method, and our own script averages over energy, so counts and shares are approximate.", "A shell's centre is the mean energy of the middle 80% of its filled states, over all its element's atoms, and its marks are the means around their 10% and 90% points. Its count includes its share of the bonds, so a formally empty shell has one too.", "What a shell has below the lowest energy that is counted, as in the 2s bands of N, O and F, is left out, so its count can be short.", "Energies are from the valence-band top, and states are counted down to −12 eV, or −17 for Ba 5p. A shell may have gaps between its marks, so its centre is a mean and needn't be a level. Weight in a distant band can pull a mark far out, and the centre too.", "The shares of the highest filled and the lowest empty state are means over any states that are degenerate with them. Those within 0.3 eV can differ, since a flatter band nearby can outweigh that state.", "The rest of the states lies in shells that aren't named, such as most elements' outer s, or in no orbital, as between the atoms. Most metals' empty p shells aren't projected on, so their neighbours' counts and shares take in part of that weight.", "The empty d shell of Ba is projected on for the shares, and not for the counts.", "The d shell of Ba is wide enough to take in part of the neighbours' states, so its weight in the filled states can be too high.", "These states are calculated without spin–orbit coupling, which would split Ba 5p and Ta 5d.", "The remaining notes are on the crystal's structure and ground state.", "r²SCAN puts Cu's and Ag's filled d levels too high, so such a compound's gap is typically 0.8 to 1.5 eV too narrow, and can close.", "With spin–orbit coupling a gap in r²SCAN is usually too narrow, so it needn't be nearer the real one than the gap without."], "structure": {"cell": {"a": 8.354}, "sites": [["Ag", "2a", 0, 0, 0], ["Ba", "8c", 0.25, 0.25, 0.25], ["Ta", "6b", 0, 0.5, 0.5], ["O", "12d", 0.25, 0, 0.5], ["O", "12e", 0.275, 0, 0]], "relaxed_in": "r²SCAN", "starting_structure": "a calculated one from the Alexandria database"}, "values": {"filled_shells": {"Ag 4d": {"electrons_per_atom": 9.8, "centre_eV": -2.26, "lower_mark_eV": -4.9, "upper_mark_eV": -0.4}, "Ba 5p": {"electrons_per_atom": 5.9, "centre_eV": -13.3, "lower_mark_eV": -13.6, "upper_mark_eV": -12.4}, "Ta 5d": {"electrons_per_atom": 2.4, "centre_eV": -5.98, "lower_mark_eV": -7.3, "upper_mark_eV": -4.1}, "O 2p": {"electrons_per_atom": 5.0, "centre_eV": -4.67, "lower_mark_eV": -6.7, "upper_mark_eV": -3.1}}, "shares_within_0.3_eV_of_the_valence_band_top_percent": {"Ag 4d": 57, "O 2p": 38, "Ta 5d": 1, "the rest": 4}, "shares_within_0.3_eV_of_the_conduction_band_bottom_percent": {"Ta 5d": 72, "O 2p": 21, "Ba 5d": 4, "Ag 4d": 1, "the rest": 2}, "shares_of_the_highest_filled_state_percent": {"Ag 4d": 55, "O 2p": 42, "the rest": 3}, "shares_of_the_lowest_empty_state_percent": {"Ta 5d": 68, "O 2p": 20, "Ba 5d": 8, "Ag 4d": 3, "the rest": 1}}, "ground_state": {"method": "r²SCAN", "program": "our DFT code", "energy_above_hull_meV_per_atom": 82, "magnetic_order": "none"}, "notes_on_the_results": {"notes": ["The highest energy at which Ba 5p holds most of the states is −12.98 eV, and the next band begins 5.00 eV above that."]}, "run_times": {"this_property": ["Our DFT code, r²SCAN single point with density of states, 2 runs (20 atoms, 5×5×5 k-mesh, 10×10×10 k-mesh for the density of states): 16 to 17 s each on 16 vCPUs (AMD EPYC).", "Of these, the runs added for the analysis of the shells (methods run: r²SCAN) used 4.5 vCPU-minutes.", "Of these, the runs added for the analysis of the band edges (methods run: r²SCAN) used 4.3 vCPU-minutes.", "A calculation may also rest on runs that weren't added for it."]}}